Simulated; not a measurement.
{"formula": "KCd5Cl11", "space_group": "C2/m", "property": "electric field gradients and quadrupole couplings", "method": {"name": "r²SCAN+rVV10", "program": "dft", "known_error": "In our tests on 74 crystals, 83 quadrupole couplings of various elements lay typically 10% from the measured ones, and within 25% four times in five, though small ones can be far off."}, "notes": ["The gradients are for atoms at rest. Vzz is the tensor's principal value of largest size. A coupling is the size of eQVzz/h, for the isotope's tabulated quadrupole moment Q (Stone, IAEA, INDC(NDS)-0833, 2021). A site's number counts its element's sites in the structure's order.", "The remaining notes are on the crystal's structure and ground state.", "The gap of a halide in r²SCAN+rVV10 is typically 25 to 35% too narrow, by our tests."], "caution": "Some of these results are doubtful; see the notes after them.", "values": {"sites": {"K": {"Vzz_1e21_V_per_m2": 1.72, "asymmetry": 0.81, "isotope": "39K", "quadrupole_coupling_size_MHz": 2.5, "highest_NQR_line_MHz": 1.38}, "Cd1": {"Vzz_1e21_V_per_m2": -3.07, "asymmetry": 0.1}, "Cd2": {"Vzz_1e21_V_per_m2": -12.8, "asymmetry": 0.22}, "Cl1": {"Vzz_1e21_V_per_m2": -7.48, "asymmetry": 0.18, "Vzz_axis": "at 79° to its shortest bond (to Cd)", "isotope": "35Cl", "quadrupole_coupling_size_MHz": 14.8, "highest_NQR_line_MHz": 7.43}, "Cl2": {"Vzz_1e21_V_per_m2": -4.77, "asymmetry": 0.86, "Vzz_axis": "at 85° to its shortest bond (to Cd)", "isotope": "35Cl", "quadrupole_coupling_size_MHz": 9.41, "highest_NQR_line_MHz": 5.25}, "Cl3": {"Vzz_1e21_V_per_m2": -8.63, "asymmetry": 0.27, "Vzz_axis": "at 89° to its shortest bond (to Cd)", "isotope": "35Cl", "quadrupole_coupling_size_MHz": 17.0, "highest_NQR_line_MHz": 8.62}, "Cl4": {"Vzz_1e21_V_per_m2": -9.49, "asymmetry": 0.78, "Vzz_axis": "at 89° to its shortest bond (to Cd)", "isotope": "35Cl", "quadrupole_coupling_size_MHz": 18.7, "highest_NQR_line_MHz": 10.3}}}, "structure": {"cell": {"a": 9.431, "b": 13.876, "c": 7.315, "beta": 111.07}, "sites": [["K", "2a", 0, 0, 0], ["Cd", "2b", 0, 0.5, 0], ["Cd", "8j", 0.2119, 0.1497, 0.6478], ["Cl", "2c", 0, 0, 0.5], ["Cl", "4i", 0.3773, 0, 0.6152], ["Cl", "8j", 0.0791, 0.2138, 0.3103], ["Cl", "8j", 0.208, 0.375, -0.0048]], "relaxed_in": "r²SCAN+rVV10", "starting_structure": "a calculated one from the Alexandria database"}, "ground_state": {"method": "r²SCAN+rVV10", "program": "dft", "energy_above_hull_meV_per_atom": 74, "magnetic_order": "none"}, "notes_on_the_results": {"notes": ["By Löwdin's projections, Cl1's p orbital along the axis of Vzz holds 1.96 electrons, and the two across it 1.88 each on average; Cl3's p orbital along the axis of Vzz holds 1.97 electrons, and the two across it 1.85 each on average; Cl4's p orbital along the axis of Vzz holds 1.97 electrons, and the two across it 1.85 each on average. These counts move charge from anions to cations, so they compare only between sites with like neighbours, and to about 0.03 electron. In our tests an imbalance of under 0.2 electron followed the gradient poorly.", "Where the asymmetry is near 1, Vzz's sign and axis say little."]}, "run_times": {"this_property": ["r²SCAN+rVV10 single point with electric field gradients (17 atoms, 96 k-points): 22 s on 16 vCPUs (Intel Xeon).", "r²SCAN+rVV10 single point (17 atoms, 96 k-points): 38 s on 16 vCPUs (Intel Xeon).", "Together these used 16 vCPU-minutes."]}}